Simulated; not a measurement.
{"material": "amorphous SiO₂/largely crystalline HfO₂ with an oxide layer of U, at 3.6×10¹⁴ cations/cm²", "family": "thinner and thicker dipole layers between amorphous silica and largely crystalline hafnia", "design": {"dopant": "U", "codopant": null, "share": 50, "cations": 4}, "added_cations_1e14_per_cm2": {"U": 3.63}, "method": "Learned potentials made this structure. NEP89 quenched the two films, and PET-MAD relaxed them, and then, with every mass set to 25 u, melted the middle of the stack at 5000 K, held it at 3200 K for 4.5 ps, cooled it to 1400 K in 9 ps and then to 100 K, and relaxed it. r²SCAN at 500 eV (PAW, Γ point, dipole correction) then relaxed it for up to 12 steps, towards 0.12 eV/Å. Atoms tagged 0 stayed where the potentials put them, and those tagged 2 moved as one body. The undoped stacks' and crystalline oxides' values were calculated beforehand in the DFT code, with the same PAW files. A threshold shift is the vacuum step of a blank, which is the same stack with a layer of HfO₂, less this stack's. The blank's layer has as many cations as this one. What HSE06 adds to the blank is taken from a blank with eight. No cell was tested for whether bonds still join the silica to the hafnia.", "check_against_measurements": "At this dose the method failed its check. With La, Al and Y, mean shifts from the blank were 0.165 V off, where predicting no shift gives 0.166, though the three came out in the measured order. From the stack with no layer, which wasn't the check's zero, they were 0.05 V off. The measured values were interpolated or scaled from other doses, and the other elements and quantities are unchecked at this one. No measured shift was compared for U.", "limits": "There is no silicon channel, gate metal or fixed charge, and the layer was put at the interface by hand. The potentials have no explicit long-range electrostatics. PET-MAD's energies favour large dipoles more than r²SCAN's do, so it probably exaggerates differences between layers. The slab's free faces can set its gap. The melt's height is fixed by an assumed volume for each oxide, which the added thickness mostly repeats.", "note": "This is one small glass. Its step scatters from glass to glass by 0.6 to 1.2 V, depending on the layer, so only the mean of many is a prediction. A state's shares are as the DFT code divides it among the atoms, and another division would give other shares.", "zero_of_the_shifts": "The blank only adds HfO₂ to HfO₂, which should shift nothing, yet its vacuum step lies 0.21 ± 0.05 V from that of the stack with no layer, for an unknown cause. So the zero of these shifts is unsure by about that much, and those from the blank were mostly more negative than the measured ones.", "threshold_shift_of_all_cells_V": {"mean": -0.295, "standard_error": 0.068, "cells": 122, "mean_from_the_stack_with_no_layer": -0.094}, "r2SCAN": {"vacuum_step_hafnia_less_silica_eV": -1.408, "slab_gap_eV": 1.637, "highest_filled_state_shares": {"Si": 0.0, "O": 0.95, "Hf": 0.05, "U": 0.0}, "lowest_empty_state_shares": {"Si": 0.0, "O": 0.11, "Hf": 0.01, "U": 0.89}, "threshold_shift_V": 0.007, "largest_force_left_eV_per_angstrom": 0.051, "dopants": {"U": {"effective_coordination_number": 4.27, "oxygen_bond_angstrom": 1.977, "share_of_its_oxygens_on_Si": 0.29, "share_of_its_oxygens_on_Hf": 0.65}}, "Si_O_Si_bridges": 43, "oxygens_on_one_Si": 11, "O_O_bonds": 0}, "structure_from_the_learned_potentials": {"cell_angstrom": [10.5, 10.5, 29.0], "elements": "Si O O Si Si Si Si O O Si Si O Si O O O O O O Si O O Si O O O O Si O Si O Si O O O O O O Si O O O Si O Si O Si Si O Si O Si Si O O Si O O O O O O O Si O Si O O O O O O O O O Hf Hf Hf O O O Hf O Hf O Hf O Hf Hf Hf O O O Hf O O Hf Hf O O Hf Hf O O O Hf O O Hf O O Hf O O O O O Hf Hf O O Hf O O Hf O O Hf Hf O O O O O O O O O O O Hf O O O U O O O U U O O U O O O O O O O", "tags": "0001100000110101011101100110010111110111010011111000110111100100101010101212122222122221221121121121212111221112112121221122122221112112112111221111111111111111", "positions_angstrom": [[0.76, 0.581, 6.121], [4.452, 4.374, 8.287], [8.65, 3.185, 7.01], [3.792, 3.417, 12.299], [10.092, 4.942, 10.639], [4.683, 7.5, 6.821], [5.706, 1.906, 6.214], [0.191, 9.733, 6.828], [2.17, 0.05, 5.469], [8.631, 1.666, 6.421], [6.199, 6.869, 10.804], [4.624, 6.897, 10.48], [9.533, 9.768, 7.971], [4.588, 0.186, 14.879], [4.379, 6.017, 6.208], [0.592, 3.875, 11.367], [1.183, 1.844, 7.047], [1.594, 0.411, 11.115], [8.842, 5.112, 11.599], [8.033, 1.306, 12.384], [5.341, 3.475, 5.949], [5.722, 10.129, 9.541], [7.577, 4.559, 12.403], [3.704, 10.429, 7.724], [3.813, 7.754, 8.177], [4.227, 9.998, 11.658], [0.244, 6.425, 10.593], [9.352, 4.511, 7.614], [2.787, 3.875, 6.31], [0.96, 3.863, 12.961], [4.206, 8.718, 5.83], [6.712, 5.274, 17.838], [10.257, 10.15, 9.352], [7.685, 4.986, 13.943], [0.244, 5.058, 13.747], [6.75, 0.446, 11.844], [7.197, 1.58, 5.671], [6.42, 8.363, 11.48], [3.248, 4.308, 9.374], [6.439, 5.545, 11.698], [8.646, 0.603, 7.664], [3.899, 3.882, 10.766], [1.56, 3.396, 7.258], [2.054, 3.38, 8.803], [3.309, 7.188, 9.612], [0.605, 2.445, 13.639], [0.96, 7.645, 11.396], [3.179, 0.703, 11.266], [2.233, 8.084, 10.427], [7.62, 7.162, 7.969], [9.89, 1.242, 5.428], [4.726, 0.668, 8.754], [5.788, 9.83, 11.157], [3.397, 1.85, 12.39], [8.622, 8.436, 7.966], [0.05, 10.385, 10.916], [7.13, 6.815, 9.472], [3.772, 1.32, 9.874], [5.064, 3.822, 13.178], [9.582, 4.357, 9.21], [0.354, 4.46, 6.979], [10.428, 8.893, 11.517], [4.675, 0.869, 5.494], [4.265, 4.461, 6.663], [9.419, 0.878, 11.583], [3.661, 10.243, 6.099], [2.575, 5.768, 9.406], [8.454, 5.859, 7.385], [6.967, 8.658, 15.327], [5.608, 1.663, 7.831], [7.655, 2.898, 12.23], [6.298, 7.531, 7.082], [4.901, 8.573, 19.97], [6.508, 1.538, 23.57], [7.499, 1.569, 19.662], [5.07, 1.537, 22.044], [6.054, 1.711, 18.239], [10.325, 5.033, 22.04], [6.182, 10.286, 21.757], [8.953, 5.032, 23.508], [3.656, 6.793, 21.564], [10.32, 1.537, 22.041], [7.518, 5.33, 19.452], [5.067, 8.539, 22.05], [3.654, 10.29, 21.561], [7.655, 10.286, 23.142], [8.914, 3.277, 21.556], [4.08, 6.761, 19.369], [7.658, 6.785, 23.142], [7.658, 3.282, 23.14], [7.985, 6.243, 17.266], [1.722, 3.019, 18.731], [3.697, 8.542, 23.522], [0.729, 4.902, 18.253], [6.243, 4.957, 16.184], [8.908, 6.787, 21.557], [3.694, 10.094, 19.352], [8.608, 10.255, 19.374], [1.256, 8.538, 23.569], [2.768, 8.244, 18.707], [2.405, 6.787, 23.146], [8.51, 3.432, 19.513], [6.191, 3.286, 21.749], [7.68, 8.523, 19.292], [5.503, 6.602, 14.376], [3.537, 3.479, 19.434], [0.942, 3.285, 21.749], [6.514, 5.033, 23.57], [0.467, 1.575, 18.06], [0.705, 5.256, 16.331], [1.053, 8.378, 16.162], [2.407, 3.285, 23.143], [0.869, 10.121, 13.784], [0.026, 6.878, 18.264], [0.934, 6.787, 21.756], [2.88, 6.271, 15.191], [0.932, 10.288, 21.756], [8.805, 6.933, 19.374], [2.403, 10.288, 23.146], [8.949, 8.537, 23.512], [7.297, 0.17, 17.533], [3.711, 1.537, 16.142], [3.698, 1.538, 23.518], [3.663, 3.284, 21.56], [7.476, 6.456, 15.251], [6.183, 6.788, 21.758], [1.261, 5.034, 23.569], [10.319, 8.538, 22.042], [5.074, 5.034, 22.045], [9.799, 3.36, 18.002], [4.669, 1.522, 19.883], [10.03, 4.992, 19.957], [8.904, 10.288, 21.555], [4.821, 4.914, 20.027], [10.162, 8.699, 19.927], [6.509, 8.536, 23.572], [6.88, 3.573, 18.131], [10.03, 1.497, 19.871], [1.256, 1.54, 23.57], [9.329, 7.152, 14.836], [0.884, 8.733, 18.145], [9.695, 1.746, 16.121], [3.702, 5.036, 23.514], [8.948, 1.532, 23.515], [0.802, 6.711, 14.895], [2.567, 4.241, 13.004], [6.046, 1.816, 16.035], [3.552, 3.423, 15.379], [4.474, 5.068, 14.87], [0.007, 0.774, 14.813], [4.3, 2.812, 17.729], [1.752, 1.196, 16.274], [6.494, 10.479, 15.566], [1.398, 7.341, 12.92], [5.432, 6.311, 18.039], [4.561, 0.2, 17.594], [9.96, 10.23, 17.798], [1.845, 0.134, 18.821], [8.264, 0.82, 13.942], [2.601, 5.361, 18.917]]}, "structure_after_r2SCAN": {"cell_angstrom": [10.5, 10.5, 29.0], "elements": "Si O O Si Si Si Si O O Si Si O Si O O O O O O Si O O Si O O O O Si O Si O Si O O O O O O Si O O O Si O Si O Si Si O Si O Si Si O O Si O O O O O O O Si O Si O O O O O O O O O Hf Hf Hf O O O Hf O Hf O Hf O Hf Hf Hf O O O Hf O O Hf Hf O O Hf Hf O O O Hf O O Hf O O Hf O O O O O Hf Hf O O Hf O O Hf O O Hf Hf O O O O O O O O O O O Hf O O O U O O O U U O O U O O O O O O O", "tags": "0001100000110101011101100110010111110111010011111000110111100100101010101212122222122221221121121121212111221112112121221122122221112112112111221111111111111111", "positions_angstrom": [[0.76, 0.581, 6.121], [4.452, 4.374, 8.287], [8.65, 3.185, 7.01], [3.778, 3.416, 12.273], [10.081, 4.944, 10.637], [4.683, 7.5, 6.821], [5.706, 1.906, 6.214], [0.191, 9.733, 6.828], [2.17, 0.05, 5.469], [8.631, 1.666, 6.421], [6.191, 6.875, 10.797], [4.612, 6.886, 10.485], [9.533, 9.768, 7.971], [4.537, 0.211, 14.92], [4.379, 6.017, 6.208], [0.612, 3.907, 11.369], [1.183, 1.844, 7.047], [1.572, 0.426, 11.104], [8.847, 5.065, 11.623], [7.994, 1.3, 12.406], [5.341, 3.475, 5.949], [5.715, 10.125, 9.541], [7.561, 4.562, 12.425], [3.704, 10.429, 7.724], [3.813, 7.754, 8.177], [4.202, 9.995, 11.651], [0.205, 6.44, 10.589], [9.352, 4.511, 7.614], [2.787, 3.875, 6.31], [0.969, 3.912, 12.96], [4.206, 8.718, 5.83], [6.598, 5.364, 17.846], [10.226, 10.151, 9.368], [7.639, 5.032, 13.961], [0.246, 5.101, 13.759], [6.711, 0.453, 11.858], [7.197, 1.58, 5.671], [6.401, 8.367, 11.479], [3.244, 4.312, 9.362], [6.447, 5.553, 11.689], [8.646, 0.603, 7.664], [3.899, 3.886, 10.753], [1.56, 3.396, 7.258], [2.054, 3.38, 8.803], [3.304, 7.186, 9.603], [0.617, 2.498, 13.662], [0.951, 7.655, 11.367], [3.159, 0.704, 11.254], [2.222, 8.091, 10.406], [7.62, 7.162, 7.969], [9.89, 1.242, 5.428], [4.726, 0.668, 8.754], [5.765, 9.832, 11.154], [3.369, 1.858, 12.38], [8.622, 8.436, 7.966], [0.03, 10.394, 10.928], [7.125, 6.818, 9.471], [3.77, 1.324, 9.872], [5.056, 3.831, 13.158], [9.582, 4.357, 9.21], [0.354, 4.46, 6.979], [10.425, 8.901, 11.533], [4.675, 0.869, 5.494], [4.265, 4.461, 6.663], [9.396, 0.87, 11.628], [3.661, 10.243, 6.099], [2.563, 5.77, 9.406], [8.454, 5.859, 7.385], [6.924, 8.729, 15.344], [5.608, 1.663, 7.831], [7.629, 2.895, 12.285], [6.298, 7.531, 7.082], [4.757, 8.67, 19.97], [6.356, 1.636, 23.574], [7.396, 1.644, 19.639], [4.918, 1.635, 22.048], [5.938, 1.801, 18.254], [10.173, 5.13, 22.044], [6.03, 10.384, 21.761], [8.801, 5.129, 23.512], [3.504, 6.89, 21.569], [10.168, 1.634, 22.045], [7.395, 5.42, 19.446], [4.915, 8.636, 22.054], [3.502, 10.388, 21.566], [7.503, 10.383, 23.146], [8.762, 3.375, 21.561], [3.956, 6.86, 19.366], [7.506, 6.882, 23.146], [7.506, 3.38, 23.144], [7.874, 6.317, 17.255], [1.612, 3.122, 18.71], [3.544, 8.64, 23.526], [0.613, 5.0, 18.266], [6.126, 5.044, 16.168], [8.756, 6.885, 21.562], [3.558, 10.191, 19.363], [8.51, 10.329, 19.391], [1.104, 8.635, 23.573], [2.646, 8.343, 18.685], [2.253, 6.885, 23.151], [8.405, 3.518, 19.506], [6.039, 3.383, 21.753], [7.563, 8.616, 19.299], [5.472, 6.653, 14.312], [3.415, 3.577, 19.445], [0.789, 3.382, 21.753], [6.362, 5.131, 23.574], [0.36, 1.672, 18.067], [0.723, 5.392, 16.336], [0.924, 8.477, 16.146], [2.255, 3.382, 23.147], [0.902, 10.242, 13.756], [-0.1, 6.966, 18.277], [0.782, 6.884, 21.76], [2.861, 6.337, 15.109], [0.78, 10.386, 21.76], [8.684, 7.022, 19.389], [2.251, 10.386, 23.15], [8.796, 8.635, 23.516], [7.163, 0.21, 17.508], [3.639, 1.63, 16.15], [3.546, 1.635, 23.522], [3.511, 3.381, 21.565], [7.439, 6.542, 15.237], [6.031, 6.886, 21.763], [1.109, 5.132, 23.573], [10.167, 8.635, 22.046], [4.922, 5.132, 22.049], [9.685, 3.465, 17.985], [4.556, 1.618, 19.886], [9.9, 5.085, 19.956], [8.752, 10.385, 21.559], [4.696, 5.011, 20.023], [10.04, 8.796, 19.924], [6.356, 8.634, 23.576], [6.767, 3.66, 18.122], [9.916, 1.609, 19.863], [1.104, 1.638, 23.575], [9.292, 7.197, 14.814], [0.762, 8.818, 18.138], [9.66, 1.803, 16.093], [3.55, 5.134, 23.518], [8.796, 1.629, 23.519], [0.786, 6.788, 14.862], [2.58, 4.271, 12.996], [5.959, 1.888, 16.04], [3.517, 3.507, 15.357], [4.462, 5.116, 14.805], [0.003, 0.831, 14.812], [4.188, 2.898, 17.735], [1.693, 1.255, 16.288], [6.437, 10.556, 15.568], [1.408, 7.333, 12.887], [5.311, 6.395, 18.03], [4.451, 0.302, 17.605], [9.845, 10.327, 17.797], [1.714, 0.22, 18.835], [8.201, 0.811, 13.973], [2.468, 5.454, 18.951]]}, "run_times": ["melt and quench of 2 cells with the learned potential PET-MAD, 64 runs (160 atoms): 1,976 to 4,891 s each on 4 vCPUs (AMD EPYC, Intel Xeon).", "r²SCAN relaxation, 128 runs (160 atoms): 357 to 4,882 s each on 16 vCPUs (AMD EPYC, Intel Xeon).", "HSE06 single point, 4 runs (160 atoms): 571 to 777 s each on 16 vCPUs (AMD EPYC)."]}